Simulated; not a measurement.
{"material": "amorphous SiO₂/largely crystalline HfO₂ with an oxide layer of 50% Lu and 50% Yb", "family": "dipole layers between amorphous silica and largely crystalline hafnia", "design": {"dopant": "Lu", "codopant": "Yb", "share": 50}, "added_cations_1e14_per_cm2": {"Lu": 3.63, "Yb": 3.63}, "method": "Learned potentials made this structure. NEP89 quenched the two films, and PET-MAD relaxed them, and then, with every mass set to 25 u, melted the middle of the stack at 5000 K, held it at 3200 K for 4.5 ps, cooled it to 1400 K in 9 ps and then to 100 K, and relaxed it. r²SCAN in VASP at 420 eV (PAW, Γ point, dipole correction) then relaxed it for up to 12 steps, towards 0.12 eV/Å. Atoms tagged 0 stayed where the potentials put them, and those tagged 2 moved as one body. A threshold shift is the vacuum step of a blank, which is the same stack with a layer of HfO₂, less this stack's. The learned potential is poor for open 4f shells, so it melted Lu in place of Yb, and only the DFT relaxation tells the two apart. There Yb is trivalent, with its 4f electrons held in the core, so their levels are left out of the gap. Our DFT code has no PAW file of Eu, Gd or Yb with 4f in the core, so VASP calculated these cells. The undoped ones are our DFT code's.", "check_against_measurements": "This method missed its check: for six elements, differences between mean shifts were 0.32 V off, where 0.25 was allowed and predicting no change gives 0.44. That supports a large change's direction, and not its size. The other quantities are unchecked. No measured shift was compared for Lu. No measured shift was compared for Yb.", "limits": "There is no silicon channel, gate metal or fixed charge, and the layer was put at the interface by hand. The potentials have no explicit long-range electrostatics. PET-MAD's energies favour large dipoles more than r²SCAN's do, so it probably exaggerates differences between layers. The slab's free faces can set its gap. The melt's height is fixed by an assumed volume for each oxide, which the added thickness mostly repeats.", "note": "This is one small glass. Its step scatters from glass to glass by 0.6 to 1.2 V, depending on the layer, so only the mean of many is a prediction. A state's shares are of its weight inside VASP's PAW spheres, and another division would give other shares.", "zero_of_the_shifts": "The blank only adds HfO₂ to HfO₂, which should shift nothing, yet its vacuum step lies 0.26 ± 0.05 V from that of the stack with no layer, for an unknown cause. So the zero of these shifts is unsure by about that much, and those from the blank were mostly more negative than the measured ones.", "threshold_shift_of_all_cells_V": {"mean": -0.288, "standard_error": 0.083, "cells": 128, "mean_from_the_stack_with_no_layer": -0.023}, "r2SCAN": {"vacuum_step_hafnia_less_silica_eV": -1.926, "slab_gap_eV": 3.761, "highest_filled_state_shares": {"O": 0.89, "Si": 0.0, "Hf": 0.0, "Yb": 0.05, "Lu": 0.06}, "lowest_empty_state_shares": {"O": 0.19, "Si": 0.0, "Hf": 0.8, "Yb": 0.0, "Lu": 0.0}, "threshold_shift_V": 0.433, "largest_force_left_eV_per_angstrom": 0.13, "dopants": {"Lu": {"effective_coordination_number": 4.47, "oxygen_bond_angstrom": 2.155, "share_of_its_oxygens_on_Si": 0.47, "share_of_its_oxygens_on_Hf": 0.68}, "Yb": {"effective_coordination_number": 5.42, "oxygen_bond_angstrom": 2.21, "share_of_its_oxygens_on_Si": 0.48, "share_of_its_oxygens_on_Hf": 0.67}}, "Si_O_Si_bridges": 40, "oxygens_on_one_Si": 16, "O_O_bonds": 0}, "HSE06_on_that_structure": {"slab_gap_eV": 4.923}, "structure_from_the_learned_potentials": {"cell_angstrom": [10.5, 10.5, 28.0], "elements": "O Si Si O O Si Si O O Si O O Si O O O O O Si O O O O O O O O O Si O O Si O O O Si Si O O O Si O O O Si O O Si O O Si Si Si O Si O O O O Si O O Si Si Si O Si Si O O O O Hf Hf O Hf Hf O O O Hf Hf O O O O O O O O O O Hf O O O Hf Hf Hf O O O O O O Hf O Hf O O O O O O O O O Hf Hf Hf O O O Hf O O O Hf O O Hf Hf Hf O O Hf O O Hf O O Hf O Hf O O O O Yb O Lu O O Lu O Yb O Yb Yb Lu O Lu O O", "tags": "10001011111010010011000010101010111011110000100001011100011010100010011012111211221212221212222112122111222112121122222121111112121121222211112211111111111111111111", "positions_angstrom": [[10.31, 0.04, 9.943], [2.773, 7.508, 5.99], [5.548, 6.995, 6.794], [3.584, 1.217, 7.735], [3.839, 3.145, 9.566], [3.217, 6.475, 8.501], [9.407, 5.709, 10.34], [4.16, 0.6, 10.251], [1.811, 1.559, 9.439], [2.726, 0.936, 13.076], [10.45, 2.504, 10.9], [2.497, 7.604, 7.59], [3.432, 3.966, 13.285], [8.548, 8.969, 5.832], [0.393, 4.509, 6.569], [1.586, 0.667, 11.929], [6.854, 7.806, 7.306], [10.115, 5.268, 8.932], [3.411, 1.613, 9.277], [3.782, 10.211, 13.222], [9.142, 8.653, 8.403], [6.147, 5.694, 6.033], [2.276, 0.732, 5.603], [8.913, 0.657, 7.37], [0.184, 6.126, 11.249], [10.33, 0.14, 5.225], [3.036, 4.911, 12.03], [8.212, 4.478, 7.276], [0.806, 1.174, 10.594], [4.796, 1.503, 5.453], [8.643, 4.387, 10.943], [2.027, 4.667, 6.523], [2.987, 6.669, 10.046], [9.851, 3.149, 14.013], [6.311, 2.855, 10.333], [0.05, 9.358, 8.823], [5.312, 3.826, 9.513], [3.483, 2.399, 12.832], [8.537, 2.414, 9.113], [8.814, 9.264, 14.077], [6.69, 4.342, 6.734], [7.545, 0.778, 5.109], [4.416, 7.71, 5.838], [2.776, 3.269, 6.113], [8.4, 2.782, 13.432], [5.593, 3.934, 7.876], [2.401, 5.958, 5.555], [9.656, 5.201, 7.385], [9.346, 6.672, 6.774], [8.217, 2.049, 11.94], [8.824, 0.057, 5.838], [3.345, 6.433, 11.586], [0.838, 7.614, 11.27], [0.822, 8.266, 9.793], [1.202, 10.078, 5.93], [2.55, 5.073, 8.011], [4.798, 6.534, 8.155], [8.221, 6.791, 10.585], [7.096, 7.209, 13.137], [6.364, 1.635, 5.866], [5.365, 5.188, 10.355], [6.475, 1.238, 7.448], [8.881, 2.794, 10.63], [3.366, 1.736, 6.22], [7.773, 1.135, 8.432], [0.888, 9.844, 7.521], [10.2, 8.402, 13.876], [8.456, 7.984, 7.098], [6.737, 3.186, 5.621], [4.738, 7.0, 12.143], [7.374, 0.151, 9.656], [1.851, 8.677, 5.337], [1.502, 2.054, 19.148], [4.246, 2.19, 22.465], [1.148, 9.605, 16.995], [7.519, 5.326, 18.075], [0.762, 9.013, 18.849], [2.495, 1.042, 22.889], [4.916, 4.407, 13.849], [1.256, 6.398, 16.258], [2.493, 10.107, 21.362], [5.998, 10.106, 21.36], [9.256, 4.893, 19.064], [4.245, 3.443, 20.883], [4.035, 6.058, 17.589], [5.998, 8.733, 22.83], [9.496, 8.732, 22.841], [7.756, 8.695, 20.878], [6.074, 1.08, 16.427], [2.493, 6.294, 22.89], [6.138, 9.889, 19.173], [4.246, 0.718, 21.074], [9.493, 4.852, 21.366], [7.745, 5.971, 21.07], [5.996, 1.041, 22.888], [9.802, 7.57, 18.667], [4.379, 7.645, 18.781], [4.245, 7.44, 22.462], [9.495, 2.662, 17.359], [0.737, 8.694, 20.878], [7.748, 3.445, 20.881], [9.464, 9.986, 19.262], [3.938, 7.367, 14.808], [9.244, 1.005, 16.148], [0.744, 0.722, 21.073], [2.492, 4.854, 21.368], [4.244, 5.968, 21.075], [0.221, 5.91, 17.944], [2.203, 0.008, 19.298], [5.997, 3.482, 22.836], [1.978, 1.179, 14.479], [7.748, 0.721, 21.07], [6.2, 9.015, 14.95], [4.537, 3.703, 16.56], [0.744, 3.443, 20.886], [2.491, 8.734, 22.83], [5.995, 6.293, 22.889], [7.748, 2.188, 22.464], [5.995, 4.855, 21.365], [4.115, 3.992, 18.518], [4.246, 8.693, 20.878], [2.175, 7.472, 12.175], [5.891, 4.652, 19.201], [5.043, 8.631, 13.39], [6.326, 5.675, 15.92], [1.091, 1.806, 17.168], [2.157, 7.533, 18.628], [7.747, 7.44, 22.461], [2.217, 4.353, 19.114], [9.491, 3.48, 22.84], [4.343, 5.552, 15.613], [7.454, 10.497, 15.471], [0.742, 7.442, 22.463], [0.075, 4.197, 16.751], [9.492, 6.289, 22.891], [9.496, 10.102, 21.364], [9.495, 1.037, 22.891], [0.743, 5.969, 21.075], [0.654, 0.499, 15.721], [4.102, 8.965, 17.408], [9.855, 6.863, 14.244], [7.893, 8.759, 18.736], [2.495, 3.483, 22.841], [0.744, 2.188, 22.468], [0.951, 9.089, 14.597], [7.494, 1.7, 14.286], [10.297, 8.516, 12.203], [7.654, 3.509, 17.104], [6.009, 0.907, 11.037], [10.008, 2.147, 19.096], [8.036, 8.562, 11.804], [8.025, 9.043, 16.779], [6.324, 9.648, 12.199], [6.604, 5.434, 12.011], [8.853, 6.179, 16.797], [0.394, 4.939, 14.793], [2.501, 4.483, 14.525], [7.757, 7.273, 15.251], [6.335, 3.235, 15.431], [4.759, 0.426, 17.945], [7.465, 4.106, 13.558], [2.402, 8.111, 16.131], [6.491, 7.193, 18.572], [3.583, 2.078, 18.537]]}, "structure_after_r2SCAN": {"cell_angstrom": [10.5, 10.5, 28.0], "elements": "O Si Si O O Si Si O O Si O O Si O O O O O Si O O O O O O O O O Si O O Si O O O Si Si O O O Si O O O Si O O Si O O Si Si Si O Si O O O O Si O O Si Si Si O Si Si O O O O Hf Hf O Hf Hf O O O Hf Hf O O O O O O O O O O Hf O O O Hf Hf Hf O O O O O O Hf O Hf O O O O O O O O O Hf Hf Hf O O O Hf O O O Hf O O Hf Hf Hf O O Hf O O Hf O O Hf O Hf O O O O Yb O Lu O O Lu O Yb O Yb Yb Lu O Lu O O", "tags": "10001011111010010011000010101010111011110000100001011100011010100010011012111211221212221212222112122111222112121122222121111112121121222211112211111111111111111111", "positions_angstrom": [[10.289, 0.052, 9.916], [2.773, 7.508, 5.99], [5.548, 6.995, 6.794], [3.584, 1.217, 7.735], [3.819, 3.158, 9.547], [3.217, 6.475, 8.501], [9.359, 5.686, 10.326], [4.134, 0.623, 10.262], [1.789, 1.593, 9.453], [2.627, 0.904, 13.076], [10.406, 2.5, 10.936], [2.497, 7.604, 7.59], [3.296, 3.949, 13.253], [8.548, 8.969, 5.832], [0.393, 4.509, 6.569], [1.508, 0.631, 11.922], [6.854, 7.806, 7.306], [10.115, 5.268, 8.932], [3.388, 1.627, 9.273], [3.701, 10.197, 13.205], [9.142, 8.653, 8.403], [6.147, 5.694, 6.033], [2.276, 0.732, 5.603], [8.913, 0.657, 7.37], [0.124, 6.105, 11.258], [10.33, 0.14, 5.225], [2.916, 4.86, 11.972], [8.212, 4.478, 7.276], [0.766, 1.181, 10.582], [4.796, 1.503, 5.453], [8.598, 4.377, 10.97], [2.027, 4.667, 6.523], [2.964, 6.679, 10.041], [9.706, 2.992, 14.157], [6.264, 2.851, 10.379], [0.05, 9.358, 8.823], [5.296, 3.823, 9.507], [3.354, 2.378, 12.843], [8.506, 2.422, 9.127], [8.65, 9.21, 14.047], [6.69, 4.342, 6.734], [7.545, 0.778, 5.109], [4.416, 7.71, 5.838], [2.776, 3.269, 6.113], [8.277, 2.691, 13.47], [5.593, 3.934, 7.876], [2.401, 5.958, 5.555], [9.656, 5.201, 7.385], [9.346, 6.672, 6.774], [8.176, 2.011, 11.955], [8.824, 0.057, 5.838], [3.237, 6.395, 11.579], [0.749, 7.605, 11.27], [0.799, 8.264, 9.805], [1.202, 10.078, 5.93], [2.55, 5.073, 8.011], [4.798, 6.534, 8.155], [8.191, 6.786, 10.508], [7.005, 7.104, 13.101], [6.364, 1.635, 5.866], [5.342, 5.187, 10.347], [6.475, 1.238, 7.448], [8.836, 2.786, 10.651], [3.366, 1.736, 6.22], [7.773, 1.135, 8.432], [0.888, 9.844, 7.521], [10.042, 8.36, 13.849], [8.456, 7.984, 7.098], [6.737, 3.186, 5.621], [4.627, 6.902, 12.2], [7.354, 0.166, 9.662], [1.851, 8.677, 5.337], [1.289, 2.029, 19.05], [4.013, 2.156, 22.382], [0.981, 9.588, 16.943], [7.327, 5.259, 18.029], [0.538, 8.985, 18.772], [2.262, 1.008, 22.806], [4.791, 4.389, 13.807], [1.047, 6.363, 16.247], [2.26, 10.074, 21.279], [5.766, 10.072, 21.277], [9.045, 4.899, 19.05], [4.013, 3.409, 20.801], [3.83, 6.059, 17.521], [5.765, 8.699, 22.747], [9.263, 8.698, 22.759], [7.524, 8.661, 20.796], [5.867, 1.02, 16.394], [2.261, 6.26, 22.808], [5.896, 9.829, 19.107], [4.013, 0.684, 20.992], [9.26, 4.818, 21.283], [7.512, 5.937, 20.988], [5.764, 1.007, 22.806], [9.592, 7.555, 18.598], [4.201, 7.624, 18.719], [4.012, 7.407, 22.379], [9.317, 2.588, 17.225], [0.505, 8.661, 20.796], [7.515, 3.411, 20.799], [9.234, 9.947, 19.197], [3.752, 7.36, 14.803], [9.057, 0.89, 16.09], [0.512, 0.688, 20.99], [2.26, 4.82, 21.286], [4.012, 5.934, 20.993], [0.011, 5.878, 17.925], [1.971, 0.0, 19.23], [5.764, 3.449, 22.754], [1.891, 1.095, 14.494], [7.515, 0.688, 20.987], [6.054, 8.953, 14.872], [4.349, 3.696, 16.501], [0.512, 3.41, 20.803], [2.259, 8.7, 22.747], [5.763, 6.259, 22.806], [7.515, 2.154, 22.381], [5.763, 4.821, 21.283], [3.89, 3.978, 18.441], [4.014, 8.659, 20.796], [2.086, 7.446, 12.18], [5.672, 4.602, 19.125], [4.884, 8.59, 13.343], [6.157, 5.643, 15.879], [0.892, 1.769, 17.072], [1.943, 7.53, 18.574], [7.514, 7.407, 22.379], [2.001, 4.338, 19.044], [9.258, 3.447, 22.757], [4.198, 5.549, 15.568], [7.262, 10.432, 15.448], [0.509, 7.408, 22.38], [-0.11, 4.168, 16.749], [9.26, 6.255, 22.808], [9.263, 10.069, 21.281], [9.263, 1.004, 22.808], [0.51, 5.935, 20.992], [0.483, 0.444, 15.647], [3.896, 8.941, 17.357], [9.702, 6.823, 14.234], [7.681, 8.704, 18.683], [2.263, 3.449, 22.758], [0.512, 2.154, 22.385], [0.799, 9.035, 14.571], [7.289, 1.611, 14.245], [10.171, 8.482, 12.184], [7.488, 3.465, 17.032], [5.986, 0.874, 11.059], [9.805, 2.126, 18.98], [7.899, 8.452, 11.776], [7.804, 8.977, 16.741], [6.17, 9.513, 12.113], [6.452, 5.33, 12.074], [8.66, 6.122, 16.783], [0.247, 4.913, 14.81], [2.359, 4.486, 14.482], [7.601, 7.216, 15.218], [6.134, 3.166, 15.408], [4.528, 0.387, 17.894], [7.364, 4.029, 13.59], [2.206, 8.053, 16.127], [6.286, 7.14, 18.522], [3.37, 2.066, 18.452]]}, "run_times": ["melt and quench of 2 cells with the learned potential PET-MAD, 64 runs (164 atoms): 2,031 to 5,452 s each on 4 vCPUs (AMD EPYC, Intel Xeon).", "r²SCAN relaxation in VASP, 128 runs (164 atoms): 2,058 to 8,592 s each on 16 vCPUs (AMD EPYC, Intel Xeon).", "HSE06 single point in VASP, 4 runs (164 atoms): 1,301 to 2,022 s each on 16 vCPUs (AMD EPYC, Intel Xeon)."]}